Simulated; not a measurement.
{"formula": "BaYCuSe3", "space_group": "Cmcm", "property": "point defect", "of": {"defect": "Y on Cu's site"}, "method": {"name": "r²SCAN+rVV10 supercell at one k-point, searched from several starting structures in PBEsol, corrected for its size, and set against HSE06's band edges", "program": "VASP 6.6.1, with our DFT code for the band edges and the permittivity, and pydefect 0.10.1 for the correction"}, "notes": ["Charges from +2 to 0 were calculated, in a supercell of 60 atoms whose images lie 10.6 Å apart. There, at one mean-value k-point, away from Γ, VASP relaxed ten defect structures with PBEsol, and then, with r²SCAN+rVV10, the best at each charge that the defect held. A relaxation stops, often at its first step in the second functional, once it is predicted to gain under 4 meV more in the first or 8 meV in the second, and that gain is counted. One that runs out of steps may have up to 50 meV left. The size correction (after Kumagai and Oba) uses a static permittivity of 12.4 to 15.9 by axis.", "Only the nearest neighbours are listed, so longer bonds may be left out.", "The remaining notes are on the crystal's structure and ground state.", "r²SCAN+rVV10 puts Cu's and Ag's filled d levels too high, so such a compound's gap is typically 0.6 to 1.1 eV too narrow, and can close."], "caution": "Some of these results are doubtful; see the notes after them.", "structure": {"cell": {"a": 4.148, "b": 13.908, "c": 10.591}, "sites": [["Ba", "4c", 0, 0.2538, 0.25], ["Y", "4a", 0, 0, 0], ["Cu", "4c", 0, 0.533, 0.25], ["Se", "4c", 0, 0.9321, 0.25], ["Se", "8f", 0, 0.3648, 0.5616]], "relaxed_in": "r²SCAN+rVV10", "starting_structure": "a calculated one from the Materials Project"}, "values": {"host_band_gap_eV": 1.78, "stable_charges": [2, 1, 0], "further_charges_may_be_stable": true, "transition_levels": [{"charges": "+2/+1", "above_valence_band_eV": 1.63, "below_conduction_band_eV": 0.15, "kind": "shallow donor"}, {"charges": "+1/0", "above_valence_band_eV": 1.74, "below_conduction_band_eV": 0.04, "kind": "shallow donor"}], "formation_energy_with_fermi_level_at_valence_band_top_eV": {"+2": 0.84, "+1": 2.47, "0": 4.21}, "formation_energy_with_fermi_level_in_mid_gap_eV": 2.62, "growth_for_these_energies": {"favours_the_defect": "most", "chemical_potentials_from_elements_at_0_K_eV": {"Y": -3.88, "Cu": 0.0}, "in_equilibrium_with": ["elemental Cu", "solid BaY₂Se₄ from the Materials Project", "solid BaSe from the Materials Project"]}, "opposite_growth": {"chemical_potentials_from_elements_at_0_K_eV": {"Y": -5.65, "Cu": -0.16}, "in_equilibrium_with": ["solid CuSe from our own calculations", "solid BaCuSe₂ (structure by analogy)"], "adds_to_formation_energy_eV": 1.61}}, "ground_state": {"method": "r²SCAN+rVV10", "program": "our DFT code", "energy_above_hull_meV_per_atom": 0, "magnetic_order": "none"}, "notes_on_the_results": {"notes": ["Aligned by the mean electrostatic potential, HSE06's valence-band top lies 0.50 eV below r²SCAN+rVV10's, and its conduction-band bottom 0.09 eV above r²SCAN+rVV10's, whose gap is 1.19 eV with the supercell's settings. Unless it is said below, a deep level stays put while those edges move, so its depth changes by that edge's shift.", "The level (+2/+1) is shallow: no deeper state of its electron was found by a search that began in PBEsol, and a hydrogen-like model with a calculated band mass of 0.57 free-electron masses binds it by roughly 0.15 eV. The level (+1/0) is shallow: no deeper state of its electron was found by a search that began in PBEsol, and a hydrogen-like model with a calculated band mass of 0.57 free-electron masses binds it by roughly 0.038 eV.", "At a charge of +2, it has 4 Se at 2.64 Å, where Cu had 4 Se at 2.45 to 2.50 Å.", "No run was made at a negative charge, since the search stops where PBEsol shows no level of the defect's own for more electrons, so such a state isn't ruled out."], "on_the_method": {"known_error": "This sort of defect wasn't checked systematically, but donors' levels deeper than 0.1 eV were 0.4 eV from measured ones on average, and anion vacancies' 0.6 eV; formation energies were 0.5 eV off for Schottky and Frenkel pairs, nearly all in halides, and a like calculation of neutral oxygen vacancies was 0.8 eV off."}}, "run_times": {"this_property": ["Our DFT code, r²SCAN single point, 2 runs (12 atoms): 16 s (144 k-points) and 19 s (48 k-points) on 4 vCPUs (AMD EPYC).", "Our DFT code, r²SCAN single point with band energies, 2 runs (12 atoms, 48 k-points): 17 s (bands at 8 k-points) and 29 s (bands at 52 k-points) on 4 vCPUs (AMD EPYC).", "Our DFT code, HSE06 single point with band energies (12 atoms, 81 k-points, bands at 2 k-points): 4.0 min on 16 vCPUs (AMD EPYC).", "Our DFT code, r²SCAN single point with band energies (12 atoms, 96 k-points, bands at 4 k-points): 18 s on 4 vCPUs (AMD EPYC).", "Our DFT code, r²SCAN DFPT Γ-point phonons, permittivity and Born charges with their ground state (12 atoms, 96 k-points, further k-points of its own for the field's response): 79 s on 16 vCPUs (AMD EPYC).", "pydefect, finite-size charge corrections, 6 runs: 2 to 3 s each on 4 vCPUs (AMD EPYC), summing to 16 s.", "Its runs, timed or not, include those on the perfect crystal, and any on an element, but not those behind its hull of competing phases."]}}